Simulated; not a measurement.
{"formula": "Ta2Pt9Al", "space_group": "P4/mmm", "property": "plasma frequency and Fermi velocity", "method": {"name": "r²SCAN", "program": "The DFT code and BoltzTraP2 26.3.1", "known_error": "In our tests on 28 metals, its plasma frequencies missed the measured ones by 13% in the median and were mostly too high, most of all in the magnets Fe and FeSn, at 1.7 and 2.6 times the measured."}, "notes": ["BoltzTraP2 interpolated the bands from 1800 irreducible k-points. The sums over the Fermi surface are at 300 K, without spin–orbit coupling. The plasma frequency is Drude's, unscreened. All electrons are taken to have one mean free path λ, which isn't calculated. Correlations that make electrons heavier are left out."], "structure": {"cell": {"a": 3.946, "c": 11.853}, "sites": [["Ta", "2g", 0, 0, 0.327], ["Pt", "1c", 0.5, 0.5, 0], ["Pt", "2e", 0, 0.5, 0.5], ["Pt", "2h", 0.5, 0.5, 0.3341], ["Pt", "4i", 0, 0.5, 0.1675], ["Al", "1a", 0, 0, 0]], "relaxed_in": "r²SCAN", "starting_structure": "a calculated one from the Alexandria database"}, "values": {"plasma_frequency_eV": 2.38, "rms_fermi_velocity_1e5_m_per_s": 2.44, "resistivity_times_mean_free_path_1e-16_ohm_m2": 23.6, "lowest_plasma_frequency_eV": 1.75, "highest_plasma_frequency_eV": 2.63, "resistivity_times_mean_free_path_along_best_axis_1e-16_ohm_m2": 19.2, "resistivity_times_mean_free_path_along_worst_axis_1e-16_ohm_m2": 43.9}, "ground_state": {"method": "r²SCAN", "program": "dft", "energy_above_hull_meV_per_atom": 57, "magnetic_order": "none"}, "notes_on_the_results": {"notes": ["The plasma frequency is 2.63 eV in the ab plane and 1.75 along c, with a root mean square of 2.38. On their own k-mesh, these sums have 0.56 states per eV and atom at the Fermi level.", "The resistivity times λ is 19.2 × 10⁻¹⁶ Ω m² in the ab plane and 43.9 along c, with a harmonic mean of 23.6."]}, "run_times": {"this_property": ["r²SCAN single point with band energies (12 atoms, 256 k-points, bands at 56 k-points): 31 s on 4 vCPUs (Intel Xeon).", "r²SCAN single point with band energies, 9 runs (12 atoms, 256 k-points): from 14 s (bands at 126 k-points) to 42 s (bands at 320 k-points) on 16 vCPUs, summing to 4.4 min.", "BoltzTraP2, band interpolation and Boltzmann transport, 5 runs (12 atoms): from 3 s (9 bands, 56 irreducible k-points) to 29 s (10 bands, 1,800 irreducible k-points) on 4 vCPUs (AMD EPYC), summing to 49 s.", "Together these used 75 vCPU-minutes."]}}